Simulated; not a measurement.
{"formula": "CrGeOS", "space_group": "R3m", "property": "relaxed structure and formation energy", "method": {"name": "r²SCAN+rVV10", "program": "dft", "known_error": "On layered crystals in our tests, it missed measured formation enthalpies by 0.08 eV per atom and volumes by 1.9% on average. Its competing phases and elements may have used any of our builds. Put on one zero, their energies agreed within 0.13 meV per atom in nine of ten, but about one magnetic run in fifty ended in another state."}, "notes": ["A learned potential took the relaxation's first steps, and DFT finished it. No distortion of lower symmetry was looked for, except any that an order of spins or orbitals brings, so the crystal may be unstable against one.", "The hull is built from a list of measured and predicted phases of these elements, in the same method. Most of those were relaxed by a learned potential and then loosely by DFT, which in a few left the potential's cell as it was.", "In our tests the cohesive energies of 22 transition metals missed by 0.4 eV per atom on average, and a compound carries its elements' errors in proportion.", "The states at the Fermi level are averaged over about 0.1 eV.", "Without a U, r²SCAN+rVV10 can turn an insulating sulfide or selenide with moments into a metal, as r²SCAN did GaV₄S₈ in our tests, though most such metals had no gap in HSE06 either.", "r²SCAN+rVV10 can give a metal moments that are too large, or that the real one lacks, and can choose the wrong order."], "caution": "Some of these results are doubtful; see the notes after them.", "structure": {"cell": {"a": 3.013, "c": 22.995}, "sites": [["Cr", "3a", 0, 0, 0], ["Ge", "3a", 0, 0, 0.4673], ["O", "3a", 0, 0, 0.3862], ["S", "3a", 0, 0, 0.2685]], "relaxed_in": "r²SCAN+rVV10", "before_relaxation": {"source": "a calculated one from the Alexandria database", "space_group": "R3m", "cell": {"a": 3.168, "c": 23.767}, "sites": [["Cr", "3a", 0, 0, 0], ["Ge", "3a", 0, 0, 0.4651], ["O", "3a", 0, 0, 0.3875], ["S", "3a", 0, 0, 0.2709]]}}, "values": {"formation_energy_eV_per_atom": -0.906, "energy_above_hull_meV_per_atom": 426, "cohesive_energy_eV_per_atom": 4.34, "band_gap_eV": 0.0, "states_at_fermi_level_per_eV_per_atom": 0.3, "unenhanced_sommerfeld_coefficient_mJ_per_K2_per_mol_of_atoms": 0.71, "density_g_per_cm3": 4.76, "volume_Å3_per_atom": 15.07, "magnetic_order": "antiferromagnetic", "kind_of_order_is_decided_in_this_method": true, "net_moment_μB_per_formula_unit": 0.0, "dimensions_of_bonding": 2, "is_polar": true, "nearest_neighbours_Å": {"Ge–O": 1.86, "Cr–O": 2.12, "Cr–S": 2.29}, "neighbours": {"Cr": "3 O at 2.12 Å, 3 S at 2.29 Å and 6 Cr at 3.01 Å [CrO₃S₃ trigonal prism]", "Ge": "1 O at 1.86 Å", "O": "1 Ge at 1.86 Å and 3 Cr at 2.12 Å", "S": "3 Cr at 2.29 Å"}, "shortest_distances_of_other_pairs_Å": {"Ge–Ge": 3.01, "Cr–Ge": 3.54}, "lowest_mixture_of_other_formulas": [{"formula": "Cr2O3", "space_group": "R-3c", "share_of_atoms": 0.417, "formation_energy_eV_per_atom": -2.488, "structure_is_from": "the Materials Project"}, {"formula": "Cr2S3", "space_group": "R-3", "share_of_atoms": 0.208, "formation_energy_eV_per_atom": -1.059, "structure_is_from": "the Materials Project"}, {"formula": "GeS2", "space_group": "I-42d", "share_of_atoms": 0.188, "formation_energy_eV_per_atom": -0.399, "structure_is_from": "the Materials Project"}, {"formula": "Ge", "share_of_atoms": 0.188}], "energy_above_that_mixture_meV_per_atom": 426}, "notes_on_the_results": {"notes": ["Through its 3 O and 3 S, Cr shares edges with 6 Cr. That count leaves out Ge.", "The strongest bonds, judged by their lengths, form layers, and the shortest contact between those is Ge–S at 3.55 Å.", "The formation energy is relative to antiferromagnetic bcc Cr, diamond Ge, O₂ molecules and orthorhombic S₈.", "Another structure of this formula, one from Alexandria in space group Cm, lies 40 meV per atom below the crystal. That structure has a formation energy of −0.946 eV per atom and 17.1 Å³ per atom, and is listed with 4 atoms in its primitive cell. On its own mesh of k-points, that structure's gap is 0.6 eV in r²SCAN+rVV10 (a full calculation may find another magnetic order, and a gap that differs by about 1 eV).", "A non-collinear magnetic order, of which none was calculated, is likely to be lower.", "In its magnetic order, a distortion strains the crystal by up to 1.5% and shifts atoms by up to 0.05 Å, which is averaged out in the structure that is given. Before that averaging, Cr has 3 O (1 at 2.08, 1 at 2.09 and 1 at 2.20 Å)."]}, "run_times": {"relaxation_and_ground_state": ["The learned potential PET-OMat, first guess at the structure, which DFT may not use (4 atoms): 8 s on 4 vCPUs (AMD EPYC).", "r²SCAN+rVV10 single point, 6 runs: from 5 s (4 atoms, 784 k-points, light settings) to 16 s (8 atoms, 392 k-points, spin-polarised, light settings) on 4 vCPUs (AMD EPYC), summing to 65 s.", "r²SCAN+rVV10 single point, 7 runs (spin-polarised, light settings): from 8 s (8 atoms, 392 k-points) to 44 s (16 atoms, 400 k-points) on 16 vCPUs (AMD EPYC), summing to 2.5 min.", "r²SCAN+rVV10 relaxation, 6 runs (spin-polarised): from 12 s (4 atoms, 722 k-points, 7 steps) to 2.9 min (16 atoms, 1,024 k-points, 7 steps) on 16 vCPUs (AMD EPYC), summing to 6.8 min.", "r²SCAN+rVV10 relaxation, 2 runs (4 atoms): 18 s (784 k-points, 7 steps) and 22 s (722 k-points, 9 steps) on 4 vCPUs (AMD EPYC).", "r²SCAN+rVV10 single point with band energies (16 atoms, 1,024 k-points, bands at 300 k-points, spin-polarised): 2.1 min on 16 vCPUs (AMD EPYC).", "Together these used 3.2 vCPU-hours."]}}